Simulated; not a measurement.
{"formula": "V2Te2O9", "space_group": "Fdd2", "property": "Seebeck coefficient against doping and temperature", "of": {"carriers": "electrons"}, "method": {"name": "Boltzmann equation at a constant relaxation time, on r²SCAN's bands with spin–orbit coupling", "program": "The DFT code and BoltzTraP2 26.3.1", "known_error": "In our only tests with gaps over 1 eV in r²SCAN, on three oxides and TiCoSb, whose gaps reach 2.2 eV, it fell short of all 14 measured coefficients, typically by a third. Our checks add no k-points between the lines that a note describes, so a value can occasionally be off by several times what they show, above all where many bands cross near an edge, as in a supercell."}, "notes": ["Each mass is that of one parabolic band with as many electrons and the same conductivity or Seebeck coefficient.", "While one sign of carrier conducts, the coefficient depends on how the relaxation time changes with energy, and not on its length. The second set of values has scattering in proportion to the density of states, which in doped crystals missed measurements by more, nearly always falling short, and sometimes had the wrong sign.", "Doping only moves the Fermi level in the static crystal's bands, which is crude at 10²¹ per cm³. Phonon drag and polarons are left out, and whether the crystal can be so doped or so heated isn't calculated.", "The remaining notes are on the crystal's structure and ground state.", "In our tests on thirteen oxides of pentavalent V, the gap in r²SCAN was from 13% narrower than the measured one to 30% wider, and more often wider."], "caution": "Some of these results are doubtful; see the notes after them.", "structure": {"cell": {"a": 6.82, "b": 28.246, "c": 7.191}, "sites": [["V", "16b", 0.0518, 0.1594, 0], ["Te", "16b", 0.0668, 0.2024, 0.4535], ["O", "8a", 0, 0, 0.1203], ["O", "16b", 0.0036, 0.0961, 0.2053], ["O", "16b", 0.0221, 0.3055, 0.7089], ["O", "16b", 0.035, 0.108, 0.8248], ["O", "16b", 0.1053, 0.2022, 0.8634]], "relaxed_in": "r²SCAN", "starting_structure": "a measured one from the Crystallography Open Database"}, "values": {"net_doping_per_cm3": [1e+18, 1e+19, 1e+20, 1e+21], "seebeck_coefficient_microvolt_per_K": {"300 K": [-732, -534, -335, -138], "600 K": [-785, -586, -388, -189], "900 K": [-814, -615, -417, -218]}, "seebeck_coefficient_with_scattering_by_density_of_states_microvolt_per_K": {"300 K": [-716, -518, -319, -118], "600 K": [-764, -565, -366, -166], "900 K": [-795, -597, -398, -199]}, "seebeck_coefficient_by_axis_microvolt_per_K": {"a": {"300 K": [-726, -527, -329, -131], "600 K": [-779, -580, -382, -183], "900 K": [-807, -608, -410, -210]}, "b": {"300 K": [-916, -718, -520, -317], "600 K": [null, null, null, null], "900 K": [null, null, null, null]}, "c": {"300 K": [-735, -537, -338, -139], "600 K": [-782, -583, -385, -184], "900 K": [-808, -610, -412, -212]}}, "conductivity_over_relaxation_time_1e18_per_ohm_m_s": {"300 K": [0.0033, 0.033, 0.33, 3.0], "600 K": [0.0024, 0.024, 0.23, 2.1], "900 K": [0.0017, 0.017, 0.17, 1.6]}, "conductivity_over_relaxation_time_by_axis_1e18_per_ohm_m_s": {"a": {"300 K": [0.0043, 0.043, 0.42, 3.8], "600 K": [0.0029, 0.029, 0.29, 2.6], "900 K": [0.0021, 0.021, 0.2, 1.9]}, "b": {"300 K": [6.8e-05, 0.00068, 0.007, 0.1], "600 K": [null, null, null, null], "900 K": [null, null, null, null]}, "c": {"300 K": [0.0055, 0.055, 0.55, 5.1], "600 K": [0.0039, 0.039, 0.39, 3.6], "900 K": [0.0028, 0.028, 0.28, 2.6]}}, "fermi_level_above_the_conduction_band_bottom_eV": {"300 K": [-0.17, -0.11, -0.05, 0.02], "600 K": [-0.39, -0.27, -0.15, -0.02], "900 K": [-0.62, -0.44, -0.26, -0.08]}, "conductivity_mass_in_electron_masses": {"300 K": [8.6, 8.6, 8.6, 9.5], "600 K": [12, 12, 12, 13], "900 K": [16, 16, 17, 18]}, "seebeck_mass_in_electron_masses": {"300 K": [6.4, 6.3, 6.3, 5.4], "600 K": [4.8, 4.8, 4.7, 4.4], "900 K": [4.0, 4.0, 4.0, 3.7]}, "highest_power_factor_over_relaxation_time_1e10_W_per_m_K2_s": {"300 K": 6.1, "600 K": 7.6, "900 K": 7.5}, "doping_at_that_power_factor_per_cm3": {"300 K": 6e+20, "600 K": 1e+21, "900 K": 1e+21}, "seebeck_coefficient_at_that_power_factor_microvolt_per_K": {"300 K": -183, "600 K": -189, "900 K": -218}, "gap_of_these_bands_eV": 2.53}, "ground_state": {"method": "r²SCAN", "program": "dft", "energy_above_hull_meV_per_atom": 0, "magnetic_order": "none"}, "notes_on_the_results": {"notes": ["The electrons are so heavy that they may hop rather than move in bands, which the calculation assumes.", "The bands have a gap of 2.53 eV, against a gap of 2.53 eV without spin–orbit coupling.", "The sums count the calculated bands' states within 1.2 eV of the band edges, with BoltzTraP2's limit on the Fermi function's argument (fd._FD_XMAX) set to 60. For the second set, our script finds the mean squared velocity at each energy in bins of 0.005 meV, on up to eight randomly shifted k-meshes.", "BoltzTraP2 interpolated the bands from 401 k-points that symmetry leaves distinct, and misses further points near the edges by about 1 meV. The crystal's lattice planes lie up to 14.1 Å apart, so each k-point near a band edge was put on a line of 16 across the zone, at right angles to those planes. As a check, the sums were repeated with lines of half as many, and with a Fourier series that is smoother from one line to the next, each time with other random shifts. That changes the given tables of Seebeck coefficients and conductivities by 5% or less, with a coefficient's size taken as at least 86 μV/K and at most 500. Any that it changes by over 5%, or doesn't give, is null, as is an axis's coefficient wherever its conductivity is. So is any mass or power factor that rests on one, or itself changes by over 10%, or whose best doping isn't settled.", "The values without an axis are for grains of all orientations side by side. It can conduct under 5% as well along b as it does at best, so the coefficient there is of little use.", "The highest power factor is sought among the dopings of 10¹⁷ to 10²¹ per cm³ that give the coefficient the carriers' own sign, and leave the Fermi level within 0.5 eV of the gap. At 600 and 900 K it is still rising at one of those limits."]}, "run_times": {"this_property": ["r²SCAN+SOC single point with band energies, 2 runs (26 atoms, 25 k-points): 58 s (bands at 33 k-points) and 2.3 min (bands at 73 k-points) on 16 vCPUs (Intel Xeon).", "r²SCAN+SOC single point with band energies, 2 runs (26 atoms, 25 k-points): 8.3 min (bands at 162 k-points) and 9.5 min (bands at 163 k-points) on 16 vCPUs (Intel Xeon).", "BoltzTraP2, band interpolation and Boltzmann transport, 3 runs (26 atoms, 48 bands): from 30 s (223 irreducible k-points) to 54 s (401 irreducible k-points) on 4 vCPUs (AMD EPYC), summing to 2.2 min.", "Together these used 5.8 vCPU-hours."]}}